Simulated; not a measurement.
{"formula": "Sr7Zr(BO3)6", "space_group": "R-3", "property": "surface energy and band edges", "of": {"face": "(1 1 -2 0)", "termination": "O, with half a plane of Sr at 0.11 Å and Sr at 0.89 Å beneath it as cut"}, "method": {"name": "r²SCAN on a slab, with HSE06 for the band edges that are marked so", "program": "dft", "known_error": "In our tests on ten faces, ionisation energies were on average 0.4 eV off in HSE06 and 0.8 in r²SCAN, and up to 1.1 and 1.7 too low (MgO), and seven faces' affinities 0.3 and 0.4 eV off on average, and up to 0.9 and 1.2; the surface energy is untested."}, "notes": ["The band edges are the crystal's own, and leave out the face's states in the gap.", "The cut isn't flat, but goes round some atoms.", "The cut breaks 23.4 Sr–O (2.48 to 2.93 Å) bonds per nm², for the two new faces together.", "The slab is bare and stoichiometric. A learned potential (PET-OMat) chose its cut and starting positions, from which r²SCAN relaxed it, with its middle held. A reconstruction may have been missed.", "The remaining notes are on the crystal's structure and ground state.", "The gap in r²SCAN is typically 20 to 30% too narrow, by our tests."], "caution": "Some of these results are doubtful; see the notes after them.", "values": {"surface_energy_J_per_m2": 0.88, "ionisation_energy_eV": 4.39, "electron_affinity_eV": -0.29, "ionisation_energy_hse06_eV": 5.21, "electron_affinity_hse06_eV": -0.65, "filled_surface_states_above_valence_top_eV": 0.34, "tensile_surface_stress_averaged_over_directions_N_per_m": 0.7, "outer_atoms_move_out_from_slab_middle_A": {"O": -0.13}}, "structure": {"cell": {"a": 12.511, "c": 9.448}, "sites": [["Sr", "3a", 0, 0, 0], ["Sr", "18f", 0.0415, 0.4618, 0.3177], ["Zr", "3b", 0, 0, 0.5], ["B", "18f", 0.055, 0.1997, 0.2426], ["O", "18f", 0.0093, 0.7441, 0.7973], ["O", "18f", 0.0423, 0.1575, 0.3837], ["O", "18f", 0.0501, 0.8678, 0.1564]], "relaxed_in": "r²SCAN", "starting_structure": "a calculated one from the Materials Cloud three-dimensional crystals database, as copied in the data set Massive Atomic Diversity", "slab": {"atoms": 192, "thickness_A": 18.8, "surface_cell": {"a": 9.45, "b": 14.79, "gamma": 77.7}}}, "ground_state": {"method": "r²SCAN", "program": "dft", "energy_above_hull_meV_per_atom": 0, "magnetic_order": "none"}, "notes_on_the_results": {"notes": ["Relaxing moves Sr atoms by up to 1.4 Å, so the values are of a face that has rearranged, and may no longer end as it was cut.", "The slab's lowest empty level lies 0.8 eV below the crystal's conduction band. It isn't counted as a state of the face, since it is bound by under 0.7 eV, if at all, and so probably spreads into the vacuum."]}, "run_times": {"this_property": ["The learned potential PET-OMat, first guess at the structure, which DFT may not use (32 atoms): 11 s on 4 vCPUs (Intel Xeon).", "The learned potential PET-OMat, screening and relaxations of candidate slabs, 5 runs: from 13 s (at most 128 atoms) to 27 min (at most 128 atoms, 12 faces) on 16 vCPUs, summing to 49 min.", "r²SCAN relaxation in a fixed cell, 6 runs (cell with vacuum): from 1.8 min (64 atoms, 9 k-points, 7 steps) to 5.1 min (160 atoms, 3 k-points, 8 steps) on 16 vCPUs (Intel Xeon), summing to 21 min.", "r²SCAN single point, 11 runs: from 21 s (64 atoms, 4 k-points, cell with vacuum) to 4.2 min (192 atoms, 6 k-points, cell with vacuum) on 16 vCPUs (Intel Xeon), summing to 17 min.", "r²SCAN single point, 2 runs (32 atoms): 30 s (30 k-points) and 55 s (36 k-points) on 4 vCPUs (Intel Xeon).", "r²SCAN single point with band energies, 3 runs (cell with vacuum): from 3.1 min (96 atoms, 9 k-points, bands at 20 k-points) to 8.3 min (192 atoms, 6 k-points, bands at 14 k-points) on 16 vCPUs (Intel Xeon), summing to 18 min.", "r²SCAN single point with band energies (32 atoms, 3×3×3 k-mesh, bands at 1 k-point): 23 s on 4 vCPUs (Intel Xeon).", "HSE06 single point with band energies (32 atoms, 3×3×3 k-mesh, bands at 1 k-point): 27 s on 16 vCPUs (AMD EPYC).", "HSE06 single point, 3 runs (cell with vacuum): from 94 s (64 atoms, 4 k-points) to 8.4 min (160 atoms, 2 k-points) on 16 vCPUs (Intel Xeon), summing to 13 min.", "Together these used 31 vCPU-hours.", "These runs were for 3 cuts of its faces together."]}}